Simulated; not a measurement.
{"fragment": "Br", "formula": "Br", "face": "Mo₅Si₃(110)", "about": "Part of a network of reactions for the thermal atomic layer deposition of Mo5Si3 on itself. The slab was cut from the crystal at rev-vdW-DF2's lattice (a = 9.661, c = 4.905 Å), and is 6.8 Å thick, with its lowest 39% of atoms held and Si outermost. In rev-vdW-DF2 it had the lowest surface energy of 18 endings of 3 low-index faces that aren't polar, each in its smallest cell, at chemical potentials midway between those of the film's equilibria with its two neighbouring solids. In rev-vdW-DF2's tests of this slab with Cl, CO and an adatom, a finer k-mesh than the energies' moved an energy of adsorption by up to 0.01 eV (0.7%), a wider cell (where the site was the same) by 0.010 eV (0.5%), and more held layers by 0.11 eV (5.8%), where the percentages are of those energies' mean size.", "method": "Plane-wave PAW DFT. rev-vdW-DF2 made the structures and vibrations, from starts that learned potentials proposed, and r²SCAN+rVV10, optB88-vdW and RPBE are single points on those structures. optB88-vdW is close kin to rev-vdW-DF2, so their agreement shows little, and RPBE has no dispersion, so it binds large fragments too weakly. A star marks what is adsorbed. Each fragment is alone in its cell on a clean face, where a film that grows is crowded and rough. Energies are electronic, with no zero-point energy unless they say so. The slab is Mo30Si24, with its lowest 21 atoms held, in a cell of 1.01 nm² by 22.5 Å, with a dipole correction. Its k-mesh is 2×2 shifted for structures and 3×3 for energies, which are extrapolated from a Gaussian smearing of 0.2 eV. Each energy had a search for lower electronic states. rev-vdW-DF2's also tested for a magnet, and the other methods have spin only where it found one. Free molecules and solids were relaxed in rev-vdW-DF2 too, in cells and meshes of their own, and each method has one cutoff for them and the slab. Atoms count as bonded within 1.22 times the sum of their covalent radii plus 0.1 Å, and hollows of different stacking aren't told apart. Wavenumbers are with the slab held still, so by the reduced mass the stretch of a bond to one of its atoms is too low, by up to about half where that atom is much the lighter.", "search": "The learned potential PET-MAD relaxed 32 starts, which were made by docking it at random sites. Another learned potential relaxed 48 more starts. DFT relaxed 2 of the proposed structures.", "known_errors": ["Against 9 binding energies of H, O and small molecules on Ru, Rh and Ir, derived from measurements, the mean absolute error was 0.33 eV (29% of the mean size) in rev-vdW-DF2, 0.49 (43%) in r²SCAN+rVV10, 0.33 (29%) in optB88-vdW and 0.29 (25%) in RPBE. In rev-vdW-DF2, all of them were too strong. RPBE's error is mostly that of NH₃ and two alkanes, which it binds too weakly or not at all. In rev-vdW-DF2, 7 differences between them of over 0.2 eV (0.61 on average) were 25% off, and 100% had the right sign. So rev-vdW-DF2 missed our pass mark (0.2 eV and 25%, with differences under 50% off and 85% right in sign). Trends between faces are barely tested. No measured case had a halogen, a precursor or a large ligand, or was on Mo or a compound.", "A random 75 early fragments were searched again, about three times as hard and from another seed. In rev-vdW-DF2 that found a state over 0.1 eV lower (3% of a mean formation energy) in 6 of them, by at most 0.8 eV. The larger ones among them had had about 50 to 65 starts on PET-MAD, where later ones have 112."], "adsorption_energy_eV": {"reaction": "Br(g) → Br*", "unpaired_electrons_in_the_gas": 1, "rev-vdW-DF2": -3.48, "r²SCAN+rVV10": -3.56, "optB88-vdW": -3.47, "RPBE": -2.9, "range": "0.66 eV, 20% of their mean size (0.09 eV without RPBE)", "signs": "agree"}, "formation_energy_eV": {"reaction": "HBr(g) → Br* + 0.5 H2(g)", "rev-vdW-DF2": -1.79, "r²SCAN+rVV10": -1.87, "optB88-vdW": -1.84, "RPBE": -1.3, "range": "0.57 eV, 34% of their mean size (0.08 eV without RPBE)", "signs": "agree"}, "desorption": {"about": "Whole, by detailed balance with an ideal gas, assuming that every collision sticks with no barrier, on 15 sites a nm². It may react sooner. The adsorbate's atoms vibrate harmonically on a rigid slab, with imaginary modes and those under 50 cm⁻¹ raised to that, which understates the entropy of what is loosely bound.", "°C": [200, 300, 400], "rev-vdW-DF2_zero_point_change_on_adsorbing_eV": 0.02, "free_energy_of_adsorption_at_10_Pa_eV": {"rev-vdW-DF2": [-2.47, -2.26, -2.06], "r²SCAN+rVV10": [-2.55, -2.35, -2.14], "optB88-vdW": [-2.46, -2.25, -2.05], "RPBE": [-1.89, -1.68, -1.48]}, "log10_rate_constant_per_s": {"rev-vdW-DF2": [-22.4, -16.0, -11.5], "r²SCAN+rVV10": [-23.2, -16.7, -12.1], "optB88-vdW": [-22.3, -15.9, -11.4], "RPBE": [-16.2, -10.9, -7.2], "range": [7.0, 5.8, 4.9], "range_without_RPBE": [0.9, 0.8, 0.7]}}, "in_rev-vdW-DF2": {"bonded": "Br to 2 Mo", "bonds_to_the_slab_Å": {"Br1–Mo(s)": [2.63, 2.63]}, "bader_charge_e": -0.46, "work_function_eV": {"clean": 4.92, "with_it": 4.93}, "d_band_centre_of_the_bonded_atoms_when_clean_eV": -0.32, "largest_move_of_a_slab_atom_Å": 0.13, "wavenumbers_cm-1": "54 108 170", "poses_and_their_eV_above_it_on_the_structures_mesh": [["Br to 2 Mo", 0.0], ["Br to 1 Si", 0.79]], "structure_Å": "Br1 0.00 0.00 1.36; Mo(s) 0.92 0.99 -0.89; Mo(s) -0.92 -0.99 -0.89"}, "run_times": ["a search for a fragment's poses with the learned potential PET-MAD (55 atoms): 57 s on 16 vCPUs (AMD EPYC).", "relaxations with a learned potential, and not DFT (55 atoms): 4 s on one shared H100.", "rev-vdW-DF2 relaxation of a slab, 3 runs (54 to 55 atoms): 20 to 43 s each on 16 vCPUs (AMD EPYC, Intel Xeon).", "rev-vdW-DF2 single point on a slab, with a search for lower electronic states, 3 runs (54 to 55 atoms): 14 to 130 s each on 16 vCPUs (AMD EPYC, Intel Xeon).", "r²SCAN+rVV10 single point on a slab, with a search for lower electronic states, 2 runs (54 to 55 atoms): 105 to 160 s each on 16 vCPUs (Intel Xeon).", "optB88-vdW single point on a slab, with a search for lower electronic states, 2 runs (54 to 55 atoms): 19 to 91 s each on 16 vCPUs (AMD EPYC, Intel Xeon).", "RPBE single point on a slab, with a search for lower electronic states, 2 runs (54 to 55 atoms): 16 to 23 s each on 16 vCPUs (AMD EPYC).", "rev-vdW-DF2 force constants of an adsorbate by finite differences in the DFT code (55 atoms): 61 s on 16 vCPUs (AMD EPYC)."]}